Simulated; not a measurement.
{"formula": "ZnTi6N4", "space_group": "Cmcm", "property": "relaxed structure and formation energy", "method": {"name": "r²SCAN", "program": "dft", "known_error": "On compounds other than oxides and halides in our tests, it missed measured formation enthalpies by 0.06 eV per atom and volumes by 1.6% on average. Its competing phases and elements may have used any of our builds. Put on one zero, their energies agreed within 0.13 meV per atom in nine of ten, but about one magnetic run in fifty ended in another state."}, "notes": ["A learned potential took the relaxation's first steps, and DFT finished it. No distortion of lower symmetry was looked for, except any that an order of spins or orbitals brings, so the crystal may be unstable against one.", "The hull is built from a list of measured and predicted phases of these elements, in the same method. Most of those were relaxed by a learned potential and then loosely by DFT, which in a few left the potential's cell as it was.", "In our tests the cohesive energies of 22 transition metals missed by 0.4 eV per atom on average, and a compound carries its elements' errors in proportion.", "The states at the Fermi level are averaged over about 0.1 eV.", "A label such as Ti1 counts that element's sites, in the structure's order.", "The formation energy is relative to hcp Zn, ω-Ti (lower in r²SCAN than its usual form) and N₂ molecules.", "Our list of phases has no other structure of this formula, so none was compared."], "structure": {"cell": {"a": 3.057, "b": 10.205, "c": 15.853}, "sites": [["Zn", "4c", 0, 0.1619, 0.25], ["Ti", "4a", 0, 0, 0], ["Ti", "4c", 0, 0.8605, 0.25], ["Ti", "8f", 0, 0.2791, 0.0792], ["Ti", "8f", 0, 0.464, 0.6474], ["N", "8f", 0, 0.0915, 0.6211], ["N", "8f", 0, 0.3619, 0.5395]], "relaxed_in": "r²SCAN", "before_relaxation": {"source": "a calculated one from the Alexandria database", "space_group": "Cmcm", "cell": {"a": 3.065, "b": 10.261, "c": 16}, "sites": [["Zn", "4c", 0, 0.1611, 0.25], ["Ti", "4a", 0, 0, 0], ["Ti", "4c", 0, 0.8624, 0.25], ["Ti", "8f", 0, 0.2794, 0.0786], ["Ti", "8f", 0, 0.4641, 0.6465], ["N", "8f", 0, 0.0918, 0.6211], ["N", "8f", 0, 0.3615, 0.5394]]}}, "values": {"formation_energy_eV_per_atom": -1.529, "energy_above_hull_meV_per_atom": 25, "cohesive_energy_eV_per_atom": 5.96, "band_gap_eV": 0.0, "states_at_fermi_level_per_eV_per_atom": 0.46, "unenhanced_sommerfeld_coefficient_mJ_per_K2_per_mol_of_atoms": 1.1, "density_g_per_cm3": 5.49, "volume_Å3_per_atom": 11.24, "magnetic_order": "none", "dimensions_of_bonding": 3, "is_polar": false, "nearest_neighbours_Å": {"Ti–N": 2.0, "Zn–Ti": 2.54}, "neighbours": {"Zn": "9 Ti (6 at 2.54 to 2.58 and 3 at 2.96 to 3.08 Å) and 2 Zn at 3.06 Å", "Ti1": "6 N (2 at 2.13 and 4 at 2.17 Å) and 12 Ti at 2.82 to 3.11 Å [TiN₆ octahedron]", "Ti2": "2 N at 2.10 Å (153° apart), 3 Zn (2 at 2.54 and 1 at 3.08 Å) and 10 Ti (4 at 2.86, 2 at 3.06 and 4 at 3.22 Å)", "Ti3": "5 N (1 at 2.06, 2 at 2.13 and 2 at 2.19 Å), 12 Ti at 2.84 to 3.22 Å and 1 Zn at 2.96 Å", "Ti4": "3 N (1 at 2.00 and 2 at 2.05 Å), 2 Zn at 2.58 Å and 10 Ti at 2.82 to 3.25 Å", "N1": "6 Ti (2 at 2.05, 1 at 2.10 and 3 at 2.13 Å)", "N2": "6 Ti at 2.00 to 2.19 Å"}, "lowest_mixture_of_other_formulas": [{"formula": "Ti6N5", "space_group": "C2/m", "share_of_atoms": 0.5, "formation_energy_eV_per_atom": -1.854, "structure_is_from": "Alexandria"}, {"formula": "Ti2ZnN", "space_group": "Cmcm", "share_of_atoms": 0.364, "formation_energy_eV_per_atom": -1.177, "structure_is_from": "the Materials Project"}, {"formula": "Ti2N", "space_group": "P4_2/mnm", "share_of_atoms": 0.136, "formation_energy_eV_per_atom": -1.458, "structure_is_from": "the Materials Project"}], "energy_above_that_mixture_meV_per_atom": 25}, "notes_on_the_results": {"notes": ["Through its 2 to 6 N, each Ti shares edges with 0 to 12 Ti, and corners with 6 to 10 Ti (Ti–N–Ti 87 to 179°). That count leaves out Zn.", "No lower state came from starting with parallel spins."]}, "run_times": {"relaxation_and_ground_state": ["The learned potential PET-MAD, first guess at the structure, which DFT may not use (22 atoms): 10 s on 4 vCPUs (AMD EPYC).", "r²SCAN single point (22 atoms, 40 k-points, spin-polarised): 3 s on one H100 GPU.", "r²SCAN single point, 2 runs (22 atoms): 15 s (160 k-points, spin-polarised, light settings) and 17 s (384 k-points) on 16 vCPUs (AMD EPYC).", "r²SCAN single point, 2 runs (22 atoms, 160 k-points, light settings): 25 s and 25 s (spin-polarised) on 4 vCPUs (Intel Xeon 6975P-C).", "r²SCAN relaxation (22 atoms, 160 k-points, 5 steps): 16 s on 16 vCPUs (AMD EPYC).", "r²SCAN single point with band energies (22 atoms, 216 k-points, bands at 188 k-points): 2.1 min on 4 vCPUs (Intel Xeon Platinum 8488C).", "Together these used 25 vCPU-minutes and 3 s of an H100."]}}